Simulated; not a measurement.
{"formula": "Zr6FeP2", "space_group": "P-62m", "property": "magnetic ground state among collinear orders", "method": {"name": "r²SCAN", "program": "dft", "known_error": "On metals of V to Ni other than oxides and halides in our tests, it told rightly whether a magnet has a net moment or is an antiferromagnet in 82 of 96, made strong magnets' net moments 14% too large on average, and gave moments to 13 of 22 that have no magnetic order. Its competing phases and elements may have used any of our builds. Put on one zero, their energies agreed within 0.13 meV per atom in nine of ten, but about one magnetic run in fifty ended in another state."}, "notes": ["The moments are spins alone, and a site's is that within a sphere whose radius is about 0.4 of its atom's shortest bond.", "A label such as Zr1 counts that element's sites, in the structure's order.", "r²SCAN puts the magnetic metals Cr, Fe and Co too low in energy beside many of their compounds, so one that has been made can seem unstable, most of all where that element is among its competing phases.", "Plain r²SCAN's moments in the antiferromagnetic metals that we tested were about right where the measured ones are large, but 1 to 2 μB too high where those are about 2 μB or less. Plain r²SCAN also gives moments, small or large, to many metals that have no magnetic order."], "caution": "Some of these results are doubtful; see the notes after them.", "structure": {"cell": {"a": 7.329, "c": 3.626}, "sites": [["Zr", "3f", 0.4191, 0, 0], ["Zr", "3g", 0.7501, 0, 0.5], ["Fe", "1a", 0, 0, 0], ["P", "2d", "1/3", "2/3", 0.5]], "relaxed_in": "r²SCAN", "starting_structure": "a calculated one from the Alexandria database"}, "values": {"magnetic_order": "antiferromagnetic", "kind_of_order_is_decided_in_this_method": true, "net_moment_μB_per_formula_unit": 0.0, "site_moments_μB": {"Zr1": [0.03, -0.03], "Zr2": [0.06, -0.06], "Fe": [1.78, -1.78]}, "list_of_orders": [{"order": "the ground state's order (spins opposed in none of the Fe–Fe pairs at 3.62 Å and 2/3 at 7.33 Å)", "energy_meV_per_magnetic_atom": -11.3}, {"order": "parallel spins", "energy_meV_per_magnetic_atom": 0}, {"order": "spins opposed in half of the Fe–Fe pairs at 3.62 Å and none at 7.33 Å", "energy_meV_per_magnetic_atom": 31}, {"order": "spins opposed in half of the Fe–Fe pairs at 3.62 Å and 2/3 at 7.33 Å", "energy_meV_per_magnetic_atom": 39}, {"order": "spins opposed in all of the Fe–Fe pairs at 3.62 Å and none at 7.33 Å", "energy_meV_per_magnetic_atom": 54}]}, "ground_state": {"method": "r²SCAN", "program": "dft", "energy_above_hull_meV_per_atom": 88}, "notes_on_the_results": {"notes": ["By their coarse meshes of k-points, the list's energies can be several meV off.", "Spins are parallel out to 7.25 Å, and opposed in 2/3 of the Fe–Fe pairs at 7.33 Å and in 2/3 at 8.18 Å. The spins form alternating (100) layers, 6.3 Å apart.", "This is the lowest state found from 11 collinear starts. The list's distances and energies, per Fe, are from rougher runs with fewer k-points, on the structure relaxed from parallel spins. With the two compared states relaxed and with the full k-points, this state lies 16.1 meV per Fe below parallel spins. The list leaves out further states, from +67 up."]}}